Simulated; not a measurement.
{"material": "amorphous Ba₀.₆Sc₀.₄O₁.₂ on GaN", "family": "amorphous insulators on GaN and silicon carbide", "design": {"channel": "GaN", "host": "Ba", "guest": "Sc", "share": 0.4, "nitrogen": 0}, "what": "one periodic stack of amorphous Ba₀.₆Sc₀.₄O₁.₂ and GaN(0001), with two interfaces", "formula": "Ba27Ga120Sc18H18N120O63", "method": "Quenched from the melt with the learned potential PET-MAD, and partly relaxed in r²SCAN with the channel's inner planes held. The barriers use this stack's line-up, HSE06 edges for the channel, and dielectric-dependent PBE0 edges for the vibrating glass. The channel is two mirrored halves, whose backs are capped with hydrogen and face each other across a gap.", "check_against_measurements": {"summary": "Barriers for holes were compared with 18 photoemission values from three groups, mostly of simple oxides on GaN. A change of insulator within one group's values was 0.63 eV off, against 1.03 eV for predicting no change, but among the metal oxides alone it was hardly better than predicting no change. Barriers for electrons failed the same check (1.6 eV off, no better than no change), and oxynitrides, the interface's own dipole and the other properties are unchecked.", "properties": {"barrier for holes": {"bar": "missed, with an error in a change of 0.63 eV, where 0.5 was allowed and predicting no change gives 1.03", "least_change_taken_as_resolved": "0.65 eV"}}, "failed": {"barrier for electrons": "an error in a change of 1.63 eV, against a bar of 0.50 and 1.60 for predicting no change"}}, "known_limit": "Against 12 measured cases on GaN and SiC, ten of this method's conduction edges were within about 0.8 eV, as often high as low. MgO's was about 3 eV too low, and that of an oxide of Al and Ti 1.5 eV too high. So a change in the barrier for electrons between insulators was no better than predicting none.", "caveats": ["By our own rule, a cell is partly crystallised if its cations' strongest Bragg peak is over half a perfect crystal's. Glassy ones have 0.15 to 0.4 of it, and some lie between.", "The hybrid's gaps of these glasses can miss those of real films by about 2 eV either way. Silica's is 9.9 eV against a measured 8.9 (Afanas'ev and Stesmans, 2000), and MgO's barriers on GaN are 2.3 eV for holes and 0.1 for electrons, against a measured 1.2 and 2.8 (Supardan and colleagues, 2019)."], "quench_ps": 13.8, "partly_crystallised": false, "strongest_bragg_peak_of_the_cations": 0.275, "barriers_ev": {"electrons": 1.847, "holes": -0.228}, "r2scan_gap_at_one_k_point_ev": 1.201, "largest_force_left_ev_angstrom": 0.344, "structure_from_learned_potential": {"lattice_angstrom": [[9.567, 5.524, 0.0], [-9.567, 5.524, 0.0], [0.0, 0.0, 51.733]], "sites_fractional": [["Ga", 0.0011, 0.4861, 0.5437], ["Ga", 0.1634, 0.8376, 0.5431], ["Ga", 0.0001, 0.0083, 0.5452], ["Ga", 0.1789, 0.3431, 0.5427], ["Ga", 0.3314, 0.6791, 0.5426], ["Ga", 0.3356, 0.1651, 0.5288], ["Ga", 0.5091, 0.5012, 0.5428], ["Ga", 0.6567, 0.8221, 0.5438], ["Ga", 0.5024, 0.0077, 0.5414], ["Ga", 0.6771, 0.3366, 0.5424], ["Ga", 0.8374, 0.6671, 0.5448], ["Ga", 0.8273, 0.1586, 0.5437], ["N", 0.1597, 0.6658, 0.5308], ["N", 0.3318, 0.9958, 0.5278], ["N", 0.1697, 0.1711, 0.5294], ["N", 0.3435, 0.5121, 0.5311], ["N", 0.4996, 0.8392, 0.5298], ["N", 0.5062, 0.3341, 0.5294], ["N", 0.6718, 0.6642, 0.53], ["N", 0.827, 0.9918, 0.5315], ["N", 0.6702, 0.1697, 0.5293], ["N", 0.8419, 0.5028, 0.5305], ["N", 0.9984, 0.8398, 0.5316], ["N", 0.002, 0.3219, 0.5298], ["Ga", 0.165, 0.6657, 0.4927], ["Ga", 0.333, 0.9943, 0.4902], ["Ga", 0.1612, 0.1668, 0.491], ["Ga", 0.335, 0.5022, 0.4927], ["Ga", 0.5005, 0.8336, 0.4923], ["Ga", 0.506, 0.3387, 0.4907], ["Ga", 0.6686, 0.6675, 0.4926], ["Ga", 0.8319, 0.9986, 0.4933], ["Ga", 0.6679, 0.1673, 0.492], ["Ga", 0.8358, 0.5017, 0.4928], ["Ga", 0.999, 0.8341, 0.4933], ["Ga", 0.9994, 0.3317, 0.4924], ["N", 0.0, 0.5, 0.4798], ["N", 0.1667, 0.8333, 0.4798], ["N", 0.0, 0.0, 0.4798], ["N", 0.1667, 0.3333, 0.4798], ["N", 0.3333, 0.6667, 0.4798], ["N", 0.3333, 0.1667, 0.4798], ["N", 0.5, 0.5, 0.4798], ["N", 0.6667, 0.8333, 0.4798], ["N", 0.5, 0.0, 0.4798], ["N", 0.6667, 0.3333, 0.4798], ["N", 0.8333, 0.6667, 0.4798], ["N", 0.8333, 0.1667, 0.4798], ["Ga", 0.0, 0.5, 0.4419], ["Ga", 0.1667, 0.8333, 0.4419], ["Ga", 0.0, 0.0, 0.4419], ["Ga", 0.1667, 0.3333, 0.4419], ["Ga", 0.3333, 0.6667, 0.4419], ["Ga", 0.3333, 0.1667, 0.4419], ["Ga", 0.5, 0.5, 0.4419], ["Ga", 0.6667, 0.8333, 0.4419], ["Ga", 0.5, 0.0, 0.4419], ["Ga", 0.6667, 0.3333, 0.4419], ["Ga", 0.8333, 0.6667, 0.4419], ["Ga", 0.8333, 0.1667, 0.4419], ["N", 0.1667, 0.6667, 0.4296], ["N", 0.3333, 1.0, 0.4296], ["N", 0.1667, 0.1667, 0.4296], ["N", 0.3333, 0.5, 0.4296], ["N", 0.5, 0.8333, 0.4296], ["N", 0.5, 0.3333, 0.4296], ["N", 0.6667, 0.6667, 0.4296], ["N", 0.8333, 1.0, 0.4296], ["N", 0.6667, 0.1667, 0.4296], ["N", 0.8333, 0.5, 0.4296], ["N", 0.0, 0.8333, 0.4296], ["N", 1.0, 0.3333, 0.4296], ["Ga", 0.1667, 0.6667, 0.3917], ["Ga", 0.3333, 1.0, 0.3917], ["Ga", 0.1667, 0.1667, 0.3917], ["Ga", 0.3333, 0.5, 0.3917], ["Ga", 0.5, 0.8333, 0.3917], ["Ga", 0.5, 0.3333, 0.3917], ["Ga", 0.6667, 0.6667, 0.3917], ["Ga", 0.8333, 1.0, 0.3917], ["Ga", 0.6667, 0.1667, 0.3917], ["Ga", 0.8333, 0.5, 0.3917], ["Ga", 0.0, 0.8333, 0.3917], ["Ga", 1.0, 0.3333, 0.3917], ["N", 0.0, 0.5, 0.3794], ["N", 0.1667, 0.8333, 0.3794], ["N", 0.0, 0.0, 0.3794], ["N", 0.1667, 0.3333, 0.3794], ["N", 0.3333, 0.6667, 0.3794], ["N", 0.3333, 0.1667, 0.3794], ["N", 0.5, 0.5, 0.3794], ["N", 0.6667, 0.8333, 0.3794], ["N", 0.5, 0.0, 0.3794], ["N", 0.6667, 0.3333, 0.3794], ["N", 0.8333, 0.6667, 0.3794], ["N", 0.8333, 0.1667, 0.3794], ["Ga", 0.0, 0.5, 0.3415], ["Ga", 0.1667, 0.8333, 0.3415], ["Ga", 0.0, 0.0, 0.3415], ["Ga", 0.1667, 0.3333, 0.3415], ["Ga", 0.3333, 0.6667, 0.3415], ["Ga", 0.3333, 0.1667, 0.3415], ["Ga", 0.5, 0.5, 0.3415], ["Ga", 0.6667, 0.8333, 0.3415], ["Ga", 0.5, 0.0, 0.3415], ["Ga", 0.6667, 0.3333, 0.3415], ["Ga", 0.8333, 0.6667, 0.3415], ["Ga", 0.8333, 0.1667, 0.3415], ["N", 0.1667, 0.6667, 0.3292], ["N", 0.3333, 1.0, 0.3292], ["N", 0.1667, 0.1667, 0.3292], ["N", 0.3333, 0.5, 0.3292], ["N", 0.5, 0.8333, 0.3292], ["N", 0.5, 0.3333, 0.3292], ["N", 0.6667, 0.6667, 0.3292], ["N", 0.8333, 1.0, 0.3292], ["N", 0.6667, 0.1667, 0.3292], ["N", 0.8333, 0.5, 0.3292], ["N", 0.0, 0.8333, 0.3292], ["N", 1.0, 0.3333, 0.3292], ["H", 0.3333, 1.0, 0.3094], ["H", 0.1667, 0.1667, 0.3094], ["H", 0.3333, 0.5, 0.3094], ["H", 0.5, 0.8333, 0.3094], ["H", 0.6667, 0.6667, 0.3094], ["H", 0.6667, 0.1667, 0.3094], ["H", 0.8333, 0.5, 0.3094], ["H", 0.0, 0.8333, 0.3094], ["H", 1.0, 0.3333, 0.3094], ["Ga", 0.9816, 0.4758, 0.9996], ["Ga", 0.1632, 0.8329, 0.997], ["Ga", 0.0016, 0.0012, 0.9976], ["Ga", 0.1789, 0.3304, 0.9972], ["Ga", 0.3283, 0.6614, 0.9951], ["Ga", 0.3594, 0.1748, 0.0007], ["Ga", 0.502, 0.5055, 0.0082], ["Ga", 0.6691, 0.8402, 0.0072], ["Ga", 0.4968, 0.0001, 0.0058], ["Ga", 0.6539, 0.3204, 0.9985], ["Ga", 0.8309, 0.6639, 0.9978], ["Ga", 0.8391, 0.1851, 0.0006], ["N", 0.1579, 0.6575, 0.0088], ["N", 0.3306, 0.9963, 0.0134], ["N", 0.1791, 0.1638, 0.0105], ["N", 0.334, 0.5042, 0.0121], ["N", 0.495, 0.8301, 0.0113], ["N", 0.5067, 0.3445, 0.0157], ["N", 0.6696, 0.6735, 0.0135], ["N", 0.8351, 0.01, 0.0116], ["N", 0.6642, 0.1632, 0.0135], ["N", 0.824, 0.4931, 0.0114], ["N", 0.996, 0.8312, 0.0111], ["N", 0.0156, 0.3315, 0.0134], ["Ga", 0.1648, 0.6654, 0.0483], ["Ga", 0.3306, 0.9991, 0.051], ["Ga", 0.1684, 0.1668, 0.0489], ["Ga", 0.33, 0.4999, 0.0504], ["Ga", 0.4969, 0.8313, 0.0511], ["Ga", 0.5007, 0.3328, 0.0523], ["Ga", 0.6693, 0.6672, 0.052], ["Ga", 0.837, 0.0042, 0.0506], ["Ga", 0.6678, 0.1678, 0.0512], ["Ga", 0.8322, 0.4993, 0.0494], ["Ga", 1.0, 0.8332, 0.049], ["Ga", 0.0032, 0.3341, 0.0505], ["N", 0.0, 0.5, 0.0626], ["N", 0.1667, 0.8333, 0.0626], ["N", 0.0, 0.0, 0.0626], ["N", 0.1667, 0.3333, 0.0626], ["N", 0.3333, 0.6667, 0.0626], ["N", 0.3333, 0.1667, 0.0626], ["N", 0.5, 0.5, 0.0626], ["N", 0.6667, 0.8333, 0.0626], ["N", 0.5, 0.0, 0.0626], ["N", 0.6667, 0.3333, 0.0626], ["N", 0.8333, 0.6667, 0.0626], ["N", 0.8333, 0.1667, 0.0626], ["Ga", 0.0, 0.5, 0.1004], ["Ga", 0.1667, 0.8333, 0.1004], ["Ga", 0.0, 0.0, 0.1004], ["Ga", 0.1667, 0.3333, 0.1004], ["Ga", 0.3333, 0.6667, 0.1004], ["Ga", 0.3333, 0.1667, 0.1004], ["Ga", 0.5, 0.5, 0.1004], ["Ga", 0.6667, 0.8333, 0.1004], ["Ga", 0.5, 0.0, 0.1004], ["Ga", 0.6667, 0.3333, 0.1004], ["Ga", 0.8333, 0.6667, 0.1004], ["Ga", 0.8333, 0.1667, 0.1004], ["N", 0.1667, 0.6667, 0.1128], ["N", 0.3333, 1.0, 0.1128], ["N", 0.1667, 0.1667, 0.1128], ["N", 0.3333, 0.5, 0.1128], ["N", 0.5, 0.8333, 0.1128], ["N", 0.5, 0.3333, 0.1128], ["N", 0.6667, 0.6667, 0.1128], ["N", 0.8333, 1.0, 0.1128], ["N", 0.6667, 0.1667, 0.1128], ["N", 0.8333, 0.5, 0.1128], ["N", 0.0, 0.8333, 0.1128], ["N", 1.0, 0.3333, 0.1128], ["Ga", 0.1667, 0.6667, 0.1506], ["Ga", 0.3333, 1.0, 0.1506], ["Ga", 0.1667, 0.1667, 0.1506], ["Ga", 0.3333, 0.5, 0.1506], ["Ga", 0.5, 0.8333, 0.1506], ["Ga", 0.5, 0.3333, 0.1506], ["Ga", 0.6667, 0.6667, 0.1506], ["Ga", 0.8333, 1.0, 0.1506], ["Ga", 0.6667, 0.1667, 0.1506], ["Ga", 0.8333, 0.5, 0.1506], ["Ga", 0.0, 0.8333, 0.1506], ["Ga", 1.0, 0.3333, 0.1506], ["N", 0.0, 0.5, 0.163], ["N", 0.1667, 0.8333, 0.163], ["N", 0.0, 0.0, 0.163], ["N", 0.1667, 0.3333, 0.163], ["N", 0.3333, 0.6667, 0.163], ["N", 0.3333, 0.1667, 0.163], ["N", 0.5, 0.5, 0.163], ["N", 0.6667, 0.8333, 0.163], ["N", 0.5, 0.0, 0.163], ["N", 0.6667, 0.3333, 0.163], ["N", 0.8333, 0.6667, 0.163], ["N", 0.8333, 0.1667, 0.163], ["Ga", 0.0, 0.5, 0.2008], ["Ga", 0.1667, 0.8333, 0.2008], ["Ga", 0.0, 0.0, 0.2008], ["Ga", 0.1667, 0.3333, 0.2008], ["Ga", 0.3333, 0.6667, 0.2008], ["Ga", 0.3333, 0.1667, 0.2008], ["Ga", 0.5, 0.5, 0.2008], ["Ga", 0.6667, 0.8333, 0.2008], ["Ga", 0.5, 0.0, 0.2008], ["Ga", 0.6667, 0.3333, 0.2008], ["Ga", 0.8333, 0.6667, 0.2008], ["Ga", 0.8333, 0.1667, 0.2008], ["N", 0.1667, 0.6667, 0.2132], ["N", 0.3333, 1.0, 0.2132], ["N", 0.1667, 0.1667, 0.2132], ["N", 0.3333, 0.5, 0.2132], ["N", 0.5, 0.8333, 0.2132], ["N", 0.5, 0.3333, 0.2132], ["N", 0.6667, 0.6667, 0.2132], ["N", 0.8333, 1.0, 0.2132], ["N", 0.6667, 0.1667, 0.2132], ["N", 0.8333, 0.5, 0.2132], ["N", 0.0, 0.8333, 0.2132], ["N", 1.0, 0.3333, 0.2132], ["H", 0.3333, 1.0, 0.2329], ["H", 0.1667, 0.1667, 0.2329], ["H", 0.3333, 0.5, 0.2329], ["H", 0.5, 0.8333, 0.2329], ["H", 0.6667, 0.6667, 0.2329], ["H", 0.6667, 0.1667, 0.2329], ["H", 0.8333, 0.5, 0.2329], ["H", 0.0, 0.8333, 0.2329], ["H", 1.0, 0.3333, 0.2329], ["O", 0.854, 0.3206, 0.9748], ["Sc", 0.8187, 0.8373, 0.826], ["Ba", 0.741, 0.4416, 0.9348], ["O", 0.4954, 0.9869, 0.6246], ["O", 0.6038, 0.4177, 0.7885], ["Sc", 0.1191, 0.6778, 0.7179], ["Sc", 0.3985, 0.9234, 0.7359], ["O", 0.4715, 0.9096, 0.8474], ["Ba", 0.6038, 0.5008, 0.8598], ["O", 0.2213, 0.3654, 0.5784], ["O", 0.5012, 0.2169, 0.6748], ["O", 0.0873, 0.3632, 0.7854], ["O", 0.7825, 0.1929, 0.6315], ["Sc", 0.6765, 0.4869, 0.6006], ["O", 0.9971, 0.8867, 0.8005], ["O", 0.4329, 0.6123, 0.6261], ["O", 0.3122, 0.694, 0.5788], ["Sc", 0.3354, 0.869, 0.5973], ["O", 0.555, 0.2732, 0.62], ["O", 0.6407, 0.567, 0.9081], ["O", 0.8599, 0.0674, 0.9061], ["O", 0.1619, 0.7884, 0.8456], ["O", 0.9772, 0.0146, 0.9637], ["Sc", 0.4054, 0.5802, 0.5896], ["Ba", 0.813, 0.8344, 0.9314], ["O", 0.3675, 0.0827, 0.7408], ["O", 0.3234, 0.8043, 0.7041], ["O", 0.334, 0.3447, 0.8456], ["O", 0.0604, 0.9482, 0.907], ["O", 0.9932, 0.7575, 0.72], ["Ba", 0.0279, 0.9146, 0.617], ["O", 0.291, 0.663, 0.8088], ["Sc", 0.2155, 0.3811, 0.8692], ["Ba", 0.9947, 0.2961, 0.9329], ["Sc", 0.1643, 0.5818, 0.7758], ["O", 0.2106, 0.3371, 0.9627], ["O", 0.0681, 0.2331, 0.7286], ["Sc", 0.9105, 0.1565, 0.6529], ["O", 0.1805, 0.8779, 0.5779], ["Ba", 0.426, 0.4974, 0.8025], ["Sc", 0.083, 0.3937, 0.7032], ["O", 0.1951, 0.8765, 0.9634], ["O", 0.8343, 0.6522, 0.5804], ["O", 0.525, 0.1223, 0.7968], ["Sc", 0.1929, 0.3408, 0.757], ["O", 0.7997, 0.0079, 0.8159], ["Ba", 0.8399, 0.7274, 0.6808], ["Sc", 0.0286, 0.7357, 0.8146], ["Ba", 0.4028, 0.099, 0.8399], ["O", 0.2891, 0.2412, 0.7724], ["O", 0.0732, 0.2689, 0.6294], ["Sc", 0.012, 0.0767, 0.8857], ["Sc", 0.4287, 0.1101, 0.6432], ["O", 0.5783, 0.9327, 0.7438], ["O", 0.696, 0.3468, 0.5779], ["Ba", 0.0081, 0.5966, 0.6064], ["O", 0.8027, 0.1388, 0.5795], ["O", 0.6518, 0.3018, 0.743], ["O", 0.4885, 0.039, 0.5759], ["O", 0.8616, 0.9563, 0.651], ["Ba", 0.7647, 0.3648, 0.6651], ["O", 0.1982, 0.2824, 0.9032], ["O", 0.8576, 0.6503, 0.8353], ["O", 0.0266, 0.0717, 0.5793], ["O", 0.0082, 0.4278, 0.5771], ["O", 0.0253, 0.2329, 0.8592], ["Ba", 0.7728, 0.3624, 0.8128], ["O", 0.2795, 0.586, 0.875], ["Ba", 0.478, 0.6732, 0.7205], ["Sc", 0.3042, 0.7237, 0.8458], ["O", 0.0661, 0.4942, 0.7361], ["Ba", 0.3225, 0.3677, 0.6486], ["Ba", 0.3296, 0.196, 0.5862], ["O", 0.7804, 0.6384, 0.9644], ["Ba", 0.213, 0.7289, 0.9291], ["O", 0.9926, 0.5881, 0.7892], ["Ba", 0.2136, 0.1028, 0.9418], ["Ba", 0.7979, 0.1754, 0.7371], ["Ba", 0.4006, 0.5087, 0.929], ["Ba", 0.975, 0.7291, 0.8795], ["O", 0.2631, 0.1166, 0.6315], ["O", 0.0583, 0.5567, 0.6847], ["O", 0.6201, 0.7035, 0.8249], ["Ba", 0.4552, 0.3124, 0.7129], ["O", 0.2324, 0.775, 0.7548], ["Sc", 0.0157, 0.2569, 0.5924], ["O", 0.6468, 0.5796, 0.7098], ["O", 0.9851, 0.5312, 0.9216], ["Sc", 0.4916, 0.2304, 0.7708], ["Ba", 0.1148, 0.9688, 0.7534], ["Ba", 0.2903, 0.6958, 0.6603], ["O", 0.9064, 0.9177, 0.8604], ["O", 0.5082, 0.4705, 0.5791], ["Ba", 0.064, 0.1639, 0.8144], ["O", 0.6403, 0.2742, 0.8542], ["O", 0.2049, 0.805, 0.6277], ["Ba", 0.7921, 0.5575, 0.7523], ["O", 0.3365, 0.5443, 0.7578], ["O", 0.3561, 0.6685, 0.9605], ["O", 0.2762, 0.4612, 0.6895], ["O", 0.5881, 0.754, 0.5762], ["Ba", 0.6619, 0.8838, 0.6176], ["Sc", 0.6539, 0.174, 0.6004], ["Ba", 0.7294, 0.0735, 0.8617], ["O", 0.5014, 0.2197, 0.9737], ["O", 0.7887, 0.5646, 0.6335], ["O", 0.9011, 0.2438, 0.6862], ["Ba", 0.5498, 0.8912, 0.7974]]}, "structure_after_r2scan": {"lattice_angstrom": [[9.567, 5.524, 0.0], [-9.567, 5.524, 0.0], [0.0, 0.0, 51.733]], "sites_fractional": [["Ga", 0.9999, 0.489, 0.5447], ["Ga", 0.1623, 0.8391, 0.5429], ["Ga", 0.9974, 0.007, 0.5448], ["Ga", 0.1767, 0.3425, 0.5425], ["Ga", 0.3299, 0.6788, 0.5423], ["Ga", 0.3357, 0.1654, 0.5298], ["Ga", 0.5073, 0.5008, 0.5428], ["Ga", 0.655, 0.8204, 0.5442], ["Ga", 0.5009, 0.0046, 0.5421], ["Ga", 0.6757, 0.3362, 0.5425], ["Ga", 0.8355, 0.6651, 0.5452], ["Ga", 0.8242, 0.1579, 0.5438], ["N", 0.1585, 0.6669, 0.5307], ["N", 0.3326, 0.9965, 0.5278], ["N", 0.1689, 0.1706, 0.5293], ["N", 0.3418, 0.5113, 0.5308], ["N", 0.4991, 0.838, 0.5297], ["N", 0.5056, 0.3346, 0.5292], ["N", 0.6704, 0.6633, 0.53], ["N", 0.8246, 0.9915, 0.5313], ["N", 0.6672, 0.1684, 0.5294], ["N", 0.8403, 0.5019, 0.5305], ["N", 0.996, 0.8385, 0.5313], ["N", 0.0002, 0.3232, 0.5301], ["Ga", 0.1645, 0.6658, 0.4929], ["Ga", 0.3333, 0.9948, 0.4905], ["Ga", 0.1616, 0.1668, 0.4913], ["Ga", 0.3349, 0.5023, 0.4928], ["Ga", 0.5006, 0.8338, 0.4925], ["Ga", 0.5057, 0.3384, 0.491], ["Ga", 0.6686, 0.6674, 0.4928], ["Ga", 0.8312, 0.9984, 0.4934], ["Ga", 0.6674, 0.167, 0.4923], ["Ga", 0.8358, 0.5017, 0.4931], ["Ga", 0.9983, 0.8336, 0.4934], ["Ga", 0.999, 0.3318, 0.4928], ["N", 0.0, 0.5, 0.4798], ["N", 0.1667, 0.8333, 0.4798], ["N", 0.0, 0.0, 0.4798], ["N", 0.1667, 0.3333, 0.4798], ["N", 0.3333, 0.6667, 0.4798], ["N", 0.3333, 0.1667, 0.4798], ["N", 0.5, 0.5, 0.4798], ["N", 0.6667, 0.8333, 0.4798], ["N", 0.5, 0.0, 0.4798], ["N", 0.6667, 0.3333, 0.4798], ["N", 0.8333, 0.6667, 0.4798], ["N", 0.8333, 0.1667, 0.4798], ["Ga", 0.0, 0.5, 0.4419], ["Ga", 0.1667, 0.8333, 0.4419], ["Ga", 0.0, 0.0, 0.4419], ["Ga", 0.1667, 0.3333, 0.4419], ["Ga", 0.3333, 0.6667, 0.4419], ["Ga", 0.3333, 0.1667, 0.4419], ["Ga", 0.5, 0.5, 0.4419], ["Ga", 0.6667, 0.8333, 0.4419], ["Ga", 0.5, 0.0, 0.4419], ["Ga", 0.6667, 0.3333, 0.4419], ["Ga", 0.8333, 0.6667, 0.4419], ["Ga", 0.8333, 0.1667, 0.4419], ["N", 0.1667, 0.6667, 0.4296], ["N", 0.3333, 1.0, 0.4296], ["N", 0.1667, 0.1667, 0.4296], ["N", 0.3333, 0.5, 0.4296], ["N", 0.5, 0.8333, 0.4296], ["N", 0.5, 0.3333, 0.4296], ["N", 0.6667, 0.6667, 0.4296], ["N", 0.8333, 1.0, 0.4296], ["N", 0.6667, 0.1667, 0.4296], ["N", 0.8333, 0.5, 0.4296], ["N", 0.0, 0.8333, 0.4296], ["N", 1.0, 0.3333, 0.4296], ["Ga", 0.1667, 0.6667, 0.3917], ["Ga", 0.3333, 1.0, 0.3917], ["Ga", 0.1667, 0.1667, 0.3917], ["Ga", 0.3333, 0.5, 0.3917], ["Ga", 0.5, 0.8333, 0.3917], ["Ga", 0.5, 0.3333, 0.3917], ["Ga", 0.6667, 0.6667, 0.3917], ["Ga", 0.8333, 1.0, 0.3917], ["Ga", 0.6667, 0.1667, 0.3917], ["Ga", 0.8333, 0.5, 0.3917], ["Ga", 0.0, 0.8333, 0.3917], ["Ga", 1.0, 0.3333, 0.3917], ["N", 0.0, 0.5, 0.3794], ["N", 0.1667, 0.8333, 0.3794], ["N", 0.0, 0.0, 0.3794], ["N", 0.1667, 0.3333, 0.3794], ["N", 0.3333, 0.6667, 0.3794], ["N", 0.3333, 0.1667, 0.3794], ["N", 0.5, 0.5, 0.3794], ["N", 0.6667, 0.8333, 0.3794], ["N", 0.5, 0.0, 0.3794], ["N", 0.6667, 0.3333, 0.3794], ["N", 0.8333, 0.6667, 0.3794], ["N", 0.8333, 0.1667, 0.3794], ["Ga", 0.0, 0.5, 0.3415], ["Ga", 0.1667, 0.8333, 0.3415], ["Ga", 0.0, 0.0, 0.3415], ["Ga", 0.1667, 0.3333, 0.3415], ["Ga", 0.3333, 0.6667, 0.3415], ["Ga", 0.3333, 0.1667, 0.3415], ["Ga", 0.5, 0.5, 0.3415], ["Ga", 0.6667, 0.8333, 0.3415], ["Ga", 0.5, 0.0, 0.3415], ["Ga", 0.6667, 0.3333, 0.3415], ["Ga", 0.8333, 0.6667, 0.3415], ["Ga", 0.8333, 0.1667, 0.3415], ["N", 0.1667, 0.6667, 0.3292], ["N", 0.3333, 1.0, 0.3292], ["N", 0.1667, 0.1667, 0.3292], ["N", 0.3333, 0.5, 0.3292], ["N", 0.5, 0.8333, 0.3292], ["N", 0.5, 0.3333, 0.3292], ["N", 0.6667, 0.6667, 0.3292], ["N", 0.8333, 1.0, 0.3292], ["N", 0.6667, 0.1667, 0.3292], ["N", 0.8333, 0.5, 0.3292], ["N", 0.0, 0.8333, 0.3292], ["N", 1.0, 0.3333, 0.3292], ["H", 0.3333, 1.0, 0.3094], ["H", 0.1667, 0.1667, 0.3094], ["H", 0.3333, 0.5, 0.3094], ["H", 0.5, 0.8333, 0.3094], ["H", 0.6667, 0.6667, 0.3094], ["H", 0.6667, 0.1667, 0.3094], ["H", 0.8333, 0.5, 0.3094], ["H", 0.0, 0.8333, 0.3094], ["H", 1.0, 0.3333, 0.3094], ["Ga", 0.9818, 0.4786, 0.0001], ["Ga", 0.1606, 0.8334, 0.9978], ["Ga", 0.9967, 0.9995, 0.9975], ["Ga", 0.1778, 0.3327, 0.9964], ["Ga", 0.3295, 0.6663, 0.9945], ["Ga", 0.3518, 0.166, 0.0016], ["Ga", 0.5048, 0.5069, 0.0056], ["Ga", 0.6657, 0.8429, 0.0064], ["Ga", 0.4958, 0.0172, 0.0005], ["Ga", 0.6651, 0.3183, 0.9989], ["Ga", 0.8262, 0.6623, 0.9981], ["Ga", 0.8387, 0.1845, 0.0012], ["N", 0.1572, 0.6583, 0.009], ["N", 0.3254, 0.9918, 0.0145], ["N", 0.1759, 0.1641, 0.0102], ["N", 0.3363, 0.5057, 0.0113], ["N", 0.4944, 0.84, 0.0097], ["N", 0.5074, 0.3423, 0.0132], ["N", 0.6672, 0.6764, 0.0137], ["N", 0.8344, 0.01, 0.0121], ["N", 0.6673, 0.162, 0.0149], ["N", 0.8258, 0.496, 0.0123], ["N", 0.9918, 0.8301, 0.0112], ["N", 0.0153, 0.3334, 0.0133], ["Ga", 0.1648, 0.6655, 0.0481], ["Ga", 0.3315, 0.9982, 0.051], ["Ga", 0.1677, 0.1665, 0.0487], ["Ga", 0.331, 0.5004, 0.0496], ["Ga", 0.4961, 0.834, 0.0496], ["Ga", 0.5012, 0.3334, 0.051], ["Ga", 0.6686, 0.6676, 0.0515], ["Ga", 0.8361, 0.0036, 0.0504], ["Ga", 0.6668, 0.1661, 0.0514], ["Ga", 0.8325, 0.4997, 0.0497], ["Ga", 0.9994, 0.833, 0.0489], ["Ga", 0.003, 0.3341, 0.0503], ["N", 0.0, 0.5, 0.0626], ["N", 0.1667, 0.8333, 0.0626], ["N", 0.0, 0.0, 0.0626], ["N", 0.1667, 0.3333, 0.0626], ["N", 0.3333, 0.6667, 0.0626], ["N", 0.3333, 0.1667, 0.0626], ["N", 0.5, 0.5, 0.0626], ["N", 0.6667, 0.8333, 0.0626], ["N", 0.5, 0.0, 0.0626], ["N", 0.6667, 0.3333, 0.0626], ["N", 0.8333, 0.6667, 0.0626], ["N", 0.8333, 0.1667, 0.0626], ["Ga", 0.0, 0.5, 0.1004], ["Ga", 0.1667, 0.8333, 0.1004], ["Ga", 0.0, 0.0, 0.1004], ["Ga", 0.1667, 0.3333, 0.1004], ["Ga", 0.3333, 0.6667, 0.1004], ["Ga", 0.3333, 0.1667, 0.1004], ["Ga", 0.5, 0.5, 0.1004], ["Ga", 0.6667, 0.8333, 0.1004], ["Ga", 0.5, 0.0, 0.1004], ["Ga", 0.6667, 0.3333, 0.1004], ["Ga", 0.8333, 0.6667, 0.1004], ["Ga", 0.8333, 0.1667, 0.1004], ["N", 0.1667, 0.6667, 0.1128], ["N", 0.3333, 1.0, 0.1128], ["N", 0.1667, 0.1667, 0.1128], ["N", 0.3333, 0.5, 0.1128], ["N", 0.5, 0.8333, 0.1128], ["N", 0.5, 0.3333, 0.1128], ["N", 0.6667, 0.6667, 0.1128], ["N", 0.8333, 1.0, 0.1128], ["N", 0.6667, 0.1667, 0.1128], ["N", 0.8333, 0.5, 0.1128], ["N", 0.0, 0.8333, 0.1128], ["N", 1.0, 0.3333, 0.1128], ["Ga", 0.1667, 0.6667, 0.1506], ["Ga", 0.3333, 1.0, 0.1506], ["Ga", 0.1667, 0.1667, 0.1506], ["Ga", 0.3333, 0.5, 0.1506], ["Ga", 0.5, 0.8333, 0.1506], ["Ga", 0.5, 0.3333, 0.1506], ["Ga", 0.6667, 0.6667, 0.1506], ["Ga", 0.8333, 1.0, 0.1506], ["Ga", 0.6667, 0.1667, 0.1506], ["Ga", 0.8333, 0.5, 0.1506], ["Ga", 0.0, 0.8333, 0.1506], ["Ga", 1.0, 0.3333, 0.1506], ["N", 0.0, 0.5, 0.163], ["N", 0.1667, 0.8333, 0.163], ["N", 0.0, 0.0, 0.163], ["N", 0.1667, 0.3333, 0.163], ["N", 0.3333, 0.6667, 0.163], ["N", 0.3333, 0.1667, 0.163], ["N", 0.5, 0.5, 0.163], ["N", 0.6667, 0.8333, 0.163], ["N", 0.5, 0.0, 0.163], ["N", 0.6667, 0.3333, 0.163], ["N", 0.8333, 0.6667, 0.163], ["N", 0.8333, 0.1667, 0.163], ["Ga", 0.0, 0.5, 0.2008], ["Ga", 0.1667, 0.8333, 0.2008], ["Ga", 0.0, 0.0, 0.2008], ["Ga", 0.1667, 0.3333, 0.2008], ["Ga", 0.3333, 0.6667, 0.2008], ["Ga", 0.3333, 0.1667, 0.2008], ["Ga", 0.5, 0.5, 0.2008], ["Ga", 0.6667, 0.8333, 0.2008], ["Ga", 0.5, 0.0, 0.2008], ["Ga", 0.6667, 0.3333, 0.2008], ["Ga", 0.8333, 0.6667, 0.2008], ["Ga", 0.8333, 0.1667, 0.2008], ["N", 0.1667, 0.6667, 0.2132], ["N", 0.3333, 1.0, 0.2132], ["N", 0.1667, 0.1667, 0.2132], ["N", 0.3333, 0.5, 0.2132], ["N", 0.5, 0.8333, 0.2132], ["N", 0.5, 0.3333, 0.2132], ["N", 0.6667, 0.6667, 0.2132], ["N", 0.8333, 1.0, 0.2132], ["N", 0.6667, 0.1667, 0.2132], ["N", 0.8333, 0.5, 0.2132], ["N", 0.0, 0.8333, 0.2132], ["N", 1.0, 0.3333, 0.2132], ["H", 0.3333, 1.0, 0.2329], ["H", 0.1667, 0.1667, 0.2329], ["H", 0.3333, 0.5, 0.2329], ["H", 0.5, 0.8333, 0.2329], ["H", 0.6667, 0.6667, 0.2329], ["H", 0.6667, 0.1667, 0.2329], ["H", 0.8333, 0.5, 0.2329], ["H", 0.0, 0.8333, 0.2329], ["H", 1.0, 0.3333, 0.2329], ["O", 0.843, 0.3216, 0.9759], ["Sc", 0.7927, 0.809, 0.8278], ["Ba", 0.7193, 0.4283, 0.9342], ["O", 0.4538, 0.9633, 0.6272], ["O", 0.5797, 0.3963, 0.7878], ["Sc", 0.1004, 0.6672, 0.7171], ["Sc", 0.3821, 0.9052, 0.7366], ["O", 0.4471, 0.8823, 0.847], ["Ba", 0.5793, 0.476, 0.8592], ["O", 0.2153, 0.3635, 0.578], ["O", 0.4653, 0.2159, 0.6743], ["O", 0.0461, 0.3321, 0.7828], ["O", 0.7529, 0.1866, 0.6325], ["Sc", 0.6674, 0.4841, 0.6004], ["O", 0.9799, 0.8659, 0.8041], ["O", 0.4186, 0.6037, 0.6257], ["O", 0.3115, 0.6927, 0.5779], ["Sc", 0.3105, 0.8538, 0.5976], ["O", 0.5356, 0.2647, 0.6189], ["O", 0.6153, 0.5508, 0.9094], ["O", 0.838, 0.0516, 0.9078], ["O", 0.1383, 0.7567, 0.8474], ["O", 0.9598, 0.0067, 0.964], ["Sc", 0.3981, 0.5749, 0.5893], ["Ba", 0.7925, 0.8193, 0.9314], ["O", 0.3479, 0.0624, 0.7409], ["O", 0.3073, 0.7922, 0.7046], ["O", 0.3088, 0.3129, 0.8451], ["O", 0.0393, 0.9306, 0.9082], ["O", 0.9739, 0.7457, 0.7201], ["Ba", 0.9964, 0.8756, 0.6135], ["O", 0.2606, 0.634, 0.8093], ["Sc", 0.1922, 0.3506, 0.8685], ["Ba", 0.9778, 0.2854, 0.9317], ["Sc", 0.1362, 0.5588, 0.775], ["O", 0.199, 0.3347, 0.9619], ["O", 0.0579, 0.229, 0.7253], ["Sc", 0.8883, 0.1532, 0.6522], ["O", 0.1834, 0.8973, 0.5766], ["Ba", 0.401, 0.4712, 0.8019], ["Sc", 0.0636, 0.3876, 0.7019], ["O", 0.1851, 0.8777, 0.9642], ["O", 0.8292, 0.6475, 0.5805], ["O", 0.5031, 0.0991, 0.7964], ["Sc", 0.1656, 0.3165, 0.7564], ["O", 0.7742, 0.9781, 0.8171], ["Ba", 0.8222, 0.7258, 0.6813], ["Sc", 0.0062, 0.7091, 0.8163], ["Ba", 0.3765, 0.0716, 0.8393], ["O", 0.2635, 0.219, 0.772], ["O", 0.0508, 0.2803, 0.6288], ["Sc", 0.983, 0.0521, 0.8861], ["Sc", 0.4079, 0.1061, 0.6428], ["O", 0.5619, 0.9132, 0.7441], ["O", 0.6892, 0.343, 0.5778], ["Ba", 0.9784, 0.5279, 0.6176], ["O", 0.798, 0.1419, 0.5794], ["O", 0.6301, 0.2815, 0.7424], ["O", 0.485, 0.0235, 0.5769], ["O", 0.8409, 0.9542, 0.6493], ["Ba", 0.7305, 0.3547, 0.6686], ["O", 0.1726, 0.2586, 0.9031], ["O", 0.8333, 0.6232, 0.8366], ["O", 0.0192, 0.0697, 0.5786], ["O", 0.0039, 0.4313, 0.5776], ["O", 0.0004, 0.2042, 0.8593], ["Ba", 0.7488, 0.3422, 0.8123], ["O", 0.2672, 0.5566, 0.8762], ["Ba", 0.4557, 0.6537, 0.721], ["Sc", 0.2828, 0.6955, 0.8463], ["O", 0.0372, 0.4811, 0.7348], ["Ba", 0.3027, 0.3586, 0.6488], ["Ba", 0.3109, 0.185, 0.5869], ["O", 0.7534, 0.6164, 0.9662], ["Ba", 0.1921, 0.7277, 0.93], ["O", 0.9672, 0.5684, 0.7891], ["Ba", 0.1943, 0.0984, 0.9407], ["Ba", 0.7835, 0.1657, 0.7378], ["Ba", 0.377, 0.5121, 0.9236], ["Ba", 0.9505, 0.7062, 0.8802], ["O", 0.2367, 0.0962, 0.6303], ["O", 0.0418, 0.5538, 0.683], ["O", 0.5945, 0.6736, 0.8258], ["Ba", 0.4185, 0.2923, 0.7144], ["O", 0.2116, 0.7562, 0.7549], ["Sc", 0.0091, 0.2525, 0.5913], ["O", 0.627, 0.5604, 0.7093], ["O", 0.9644, 0.5241, 0.9221], ["Sc", 0.4707, 0.2083, 0.7704], ["Ba", 0.0985, 0.9365, 0.7561], ["Ba", 0.2826, 0.6982, 0.6601], ["O", 0.8674, 0.8847, 0.8636], ["O", 0.5013, 0.4666, 0.5786], ["Ba", 0.0372, 0.1389, 0.8135], ["O", 0.6147, 0.2495, 0.8545], ["O", 0.1633, 0.765, 0.6245], ["Ba", 0.7708, 0.5372, 0.7512], ["O", 0.3056, 0.5201, 0.7578], ["O", 0.3465, 0.671, 0.9598], ["O", 0.2589, 0.4628, 0.6878], ["O", 0.5877, 0.7505, 0.5764], ["Ba", 0.637, 0.8793, 0.6182], ["Sc", 0.6399, 0.1711, 0.6001], ["Ba", 0.7042, 0.0495, 0.8612], ["O", 0.5002, 0.1681, 0.9772], ["O", 0.7683, 0.5577, 0.6343], ["O", 0.8784, 0.239, 0.6855], ["Ba", 0.5256, 0.8653, 0.7973]]}, "definitions": "The barrier for holes is the channel's valence edge less the insulator's, and that for electrons is the insulator's conduction edge less the channel's. By our own rule, the glass's valence edge passes over one filled level for every 20 anions, which in oxides usually puts it 0.2 to 0.7 eV under the highest, and with nitrogen can put it further. Its conduction edge passes over up to as many empty levels that are spread over fewer than ten atoms.", "run_times": ["r²SCAN and HSE06 on the channel's crystal (4 atoms): 11 s on 16 vCPUs (Intel Xeon).", "melt, quench and vibrations of the glass with PET-MAD, 6 runs (99 atoms): 2,919 to 3,101 s each on 4 vCPUs (AMD EPYC).", "r²SCAN relaxation of the glass in the DFT code, 6 runs (99 atoms): 276 to 1,023 s each on 16 vCPUs (AMD EPYC, Intel Xeon).", "levels of the glass in the DFT code, once with HSE06 and twice with dielectric-dependent PBE0, 6 runs (99 atoms): 337 to 772 s each on 16 vCPUs (AMD EPYC, Intel Xeon).", "melt and quench of the insulator on the channel with PET-MAD, 10 runs (276 atoms): 1,122 to 2,822 s each on 16 vCPUs (AMD EPYC).", "r²SCAN relaxation of the stack in the DFT code, 10 runs (366 atoms): 577 to 1,699 s each on 16 vCPUs (AMD EPYC, Intel Xeon)."]}